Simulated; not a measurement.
{"formula": "Th2CuC2", "space_group": "I4/mmm", "property": "relaxed structure and formation energy", "method": {"name": "r²SCAN", "program": "our DFT code", "known_error": "On alloys and other crystals with few anions or none in our tests, it missed measured formation enthalpies by 0.05 eV per atom and volumes by 1.5% on average. Its competing phases and elements may have used any of our builds. Put on one zero, their energies agreed within 0.13 meV per atom in nine of ten, but about one magnetic run in fifty ended in another state."}, "notes": ["A learned potential took the relaxation's first steps, and DFT finished it. No distortion of lower symmetry was looked for, except any that an order of spins or orbitals brings, so the crystal may be unstable against one.", "The values with spin–orbit coupling rest on a further run, with no atom moved. All the others leave it out. In our tests on ThN and ThTe, the coupling raised the formation energy by 0.01 eV per atom in our DFT code, but by 0.06 and 0.03 in VASP.", "The hull is built from a list of measured and predicted phases of these elements, in the same method. Most of those were relaxed by a learned potential and then loosely by DFT, which in a few left the potential's cell as it was.", "In our tests the cohesive energies of 22 transition metals missed by 0.4 eV per atom on average, and a compound carries its elements' errors in proportion.", "In our tests the cohesive energies of Th to Cm missed by up to 1 eV per atom.", "The states at the Fermi level are averaged over about 0.1 eV.", "The formation energy is relative to fcc Th, fcc Cu and graphite.", "Our list of phases has no other structure of this formula, so none was compared.", "Thorium has no stable isotope, so this crystal is radioactive."], "values": {"formation_energy_eV_per_atom": -0.376, "energy_above_hull_meV_per_atom": 0, "cohesive_energy_eV_per_atom": 6.58, "band_gap_eV": 0.0, "states_at_fermi_level_per_eV_per_atom": 0.46, "unenhanced_sommerfeld_coefficient_mJ_per_K2_per_mol_of_atoms": 1.09, "density_g_per_cm3": 10.21, "volume_Å3_per_atom": 17.95, "magnetic_order": "none", "formation_energy_with_spin_orbit_eV_per_atom": -0.382, "band_gap_with_spin_orbit_eV": 0.0, "states_at_fermi_level_with_spin_orbit_per_eV_per_atom": 0.4, "dimensions_of_bonding": 3, "is_polar": false, "nearest_neighbours_Å": {"Cu–C": 1.95, "Th–C": 2.4}, "neighbours": {"Th": "5 C (1 at 2.40 and 4 at 2.69 Å), 4 Cu at 3.26 Å and 9 Th (4 at 3.68, 1 at 3.69 and 4 at 3.81 Å)", "Cu": "2 C at 1.95 Å (180° apart) and 8 Th at 3.26 Å", "C": "1 Cu at 1.95 Å and 5 Th (1 at 2.40 and 4 at 2.69 Å)"}, "shortest_distances_of_other_pairs_Å": {"Cu–Cu": 3.81}, "lowest_mixture_of_other_formulas": [{"formula": "ThC", "space_group": "Fm-3m", "share_of_atoms": 0.667, "formation_energy_eV_per_atom": -0.414, "structure_is_from": "the Materials Project"}, {"formula": "ThCu6", "space_group": "Pnma", "share_of_atoms": 0.233, "formation_energy_eV_per_atom": -0.135, "structure_is_from": "the Materials Project"}, {"formula": "ThC2", "space_group": "C2/c", "share_of_atoms": 0.1, "formation_energy_eV_per_atom": -0.393, "structure_is_from": "the Materials Project"}], "energy_above_that_mixture_meV_per_atom": -29}, "structure": {"cell": {"a": 3.808, "c": 12.382}, "sites": [["Th", "4e", 0, 0, 0.351], ["Cu", "2a", 0, 0, 0], ["C", "4e", 0, 0, 0.1575]], "relaxed_in": "r²SCAN", "before_relaxation": {"source": "a calculated one from the Alexandria database", "space_group": "I4/mmm", "cell": {"a": 3.8, "c": 12.461}, "sites": [["Th", "4e", 0, 0, 0.3504], ["Cu", "2a", 0, 0, 0], ["C", "4e", 0, 0, 0.1576]]}}, "notes_on_the_results": {"notes": ["Through its 5 C, Th shares edges with 8 Th, and corners with 4 Th (Th–C–Th 176°). That count leaves out Cu.", "The relaxed crystal is itself among the listed phases, one from Alexandria.", "No lower state came from starting with parallel or opposed spins."]}, "run_times": {"relaxation_and_ground_state": ["The learned potential PET-MAD, first guess at the structure, which DFT may not use (5 atoms): 18 s on 4 vCPUs (AMD EPYC).", "Our DFT code, r²SCAN single point, 12 runs: from 6 s (5 atoms, 400 k-points, light settings) to 31 s (10 atoms, 200 k-points, spin-polarised, light settings) on 4 vCPUs (Intel Xeon), summing to 2.9 min.", "Our DFT code, r²SCAN relaxation (5 atoms, 400 k-points, 6 steps): 12 s on 4 vCPUs (Intel Xeon).", "Our DFT code, r²SCAN single point with band energies (5 atoms, 512 k-points, bands at 210 k-points): 13 s on 4 vCPUs (Intel Xeon).", "Our DFT code, r²SCAN single point with density of states (5 atoms, 243 k-points, 1,944-point k-mesh for the density of states): 11 s on 4 vCPUs (Intel Xeon).", "Our DFT code, r²SCAN+SOC single point with density of states (5 atoms, 243 k-points, 1,944-point k-mesh for the density of states): 21 s on 16 vCPUs (AMD EPYC).", "Together these used 21 vCPU-minutes."]}}